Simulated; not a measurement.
{"formula": "LiHoGe", "space_group": "P-62m", "property": "Raman spectrum", "method": {"name": "harmonic modes at Γ, from force constants by perturbation theory in r²SCAN", "program": "Our DFT code, with our own scripts for the modes and their symmetries", "known_error": "In our tests on 8 metals, half of 23 measured Raman lines were met within 2.1%, but three were 13 to 15% off."}, "notes": ["Only a few kinds of bond are examined in naming a mode's motion, so it may also stretch others.", "The lines' areas aren't calculated.", "The k-points can move a metal's low modes far: in our tests a denser mesh raised one by half in one metal, and made a large imaginary one real in another.", "Our tests of these vibrations against measurement had no crystal with a partly filled 4f shell in the core.", "The remaining notes are on the crystal's structure and ground state.", "Ho is calculated as trivalent, with its 4f electrons held in the core, so their moment and levels are left out. Its PAW file is pslibrary's, regenerated with an added f projector that was set by agreement with VASP."], "caution": "Some of these results are doubtful; see the notes after them.", "structure": {"cell": {"a": 7.019, "c": 4.212}, "sites": [["Li", "3f", 0.233, 0, 0], ["Ho", "3g", 0.5768, 0, 0.5], ["Ge", "1b", 0, 0, 0.5], ["Ge", "2c", "1/3", "2/3", 0]], "relaxed_in": "r²SCAN", "starting_structure": "a calculated one from the Materials Project"}, "values": {"lines_allowed_by_symmetry": 10, "strongest_line_cm-1": null, "strongest_line_percent_of_area": null, "strongest_line_efficiency_1e-9_per_cm_per_sr": null, "total_efficiency_1e-9_per_cm_per_sr": null, "lines": [{"frequency_cm-1": 77, "symmetry": "A1′", "kinetic_energy_and_motion": "Ho 100%"}, {"frequency_cm-1": 90, "symmetry": "E″", "kinetic_energy_and_motion": "Ho 100%"}, {"frequency_cm-1": 103, "symmetry": "E′", "kinetic_energy_and_motion": "Ho 85%"}, {"frequency_cm-1": 131, "symmetry": "E′", "kinetic_energy_and_motion": "Ge 72%, Ho 27%"}, {"frequency_cm-1": 151, "symmetry": "E′", "kinetic_energy_and_motion": "Ge 82%, Ho 18%"}, {"frequency_cm-1": 164, "symmetry": "E′", "kinetic_energy_and_motion": "Ge 99%"}, {"frequency_cm-1": 329, "symmetry": "E′", "kinetic_energy_and_motion": "Li 95%; stretches Li–Ge"}, {"frequency_cm-1": 371, "symmetry": "E′", "kinetic_energy_and_motion": "Li 100%; stretches Li–Ge"}, {"frequency_cm-1": 378, "symmetry": "E″", "kinetic_energy_and_motion": "Li 100%; stretches Li–Ge"}, {"frequency_cm-1": 399, "symmetry": "A1′", "kinetic_energy_and_motion": "Li 100%; stretches Li–Ge"}], "optical_modes_by_where_symmetry_allows_them": {"Raman": "2A1′ + 2E″", "infrared": "3A2″", "Raman and infrared": "6E′", "neither Raman nor infrared": "A1″ + 2A2′"}}, "ground_state": {"method": "r²SCAN", "program": "our DFT code", "energy_above_hull_meV_per_atom": 0, "magnetic_order_without_4f_moments": "none"}, "notes_on_the_results": {"notes": ["In r²SCAN the crystal has no gap, so any laser would be in resonance.", "A separate calculation of its harmonic spectrum, by frozen waves, found no imaginary mode at its own wavevectors.", "The remaining notes are on the crystal's structure and ground state.", "Learned potentials relaxed some other structures of this formula and put them higher, and DFT didn't calculate them, so one may still be lower.", "The ground state's bands, in r²SCAN, touch or overlap only slightly, and that functional can close a real gap."]}, "run_times": {"this_property": ["Our DFT code, r²SCAN DFPT Γ-point phonons with their ground state (9 atoms, 588 k-points): 11 min on 16 vCPUs (Intel Xeon)."]}}